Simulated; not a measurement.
{"formula": "NaAgCrCl6", "space_group": "C2", "property": "band gap", "method": {"name": "HSE06, without phonons or spin–orbit coupling", "program": "dft", "known_error": "In our tests on 44 magnetic insulators of 3d metals, HSE06 missed the measured gap, mostly an edge of absorption, by 0.7 eV on average, and was usually too wide."}, "notes": ["Whether the gap is direct is judged in the zone of the magnetic cell, which is 4 times as large as the crystal's primitive cell and folds its bands.", "HSE06 can hold up moments and open a false gap in a compound that is really a metal, as many with one d electron or a mixed valence are.", "The remaining notes are on the crystal's structure and ground state.", "r²SCAN+U can choose the wrong magnetic order, or give one to a crystal that really has none."], "caution": "The crystal's structure or ground state is in some doubt; see the notes after the results.", "values": {"band_gap_eV": 1.43, "gap_type": "indirect, but nearly direct", "least_direct_gap_eV": 1.45, "sizes_of_the_largest_moments_within_atomic_spheres_μB": {"Cr": 2.73, "Ag": 0.42, "Cl": 0.13}}, "structure": {"cell": {"a": 6.636, "b": 10.758, "c": 6.085, "beta": 93.45}, "sites": [["Na", "2a", 0, 0, 0], ["Ag", "2b", 0, 0.6672, 0.5], ["Cr", "2b", 0, 0.3293, 0.5], ["Cl", "4c", 0.1357, 0.4918, 0.7333], ["Cl", "4c", 0.1494, 0.1853, 0.74], ["Cl", "4c", 0.2042, 0.8294, 0.7052]], "relaxed_in": "r²SCAN+U (U = 1 eV on Cr)", "starting_structure": "a calculated one from the Alexandria database"}, "ground_state": {"method": "r²SCAN+U", "program": "dft", "energy_above_hull_meV_per_atom": 32, "band_gap_eV": 0.51, "magnetic_order": "antiferromagnetic"}, "notes_on_the_results": {"notes": ["The remaining notes are on the crystal's structure and ground state.", "The crystal's relaxation began in space group P312 with 9 atoms in the primitive cell, and didn't keep that symmetry.", "Against the structure on which the magnetic orders were first compared, the lowest one's relaxation strains the crystal by up to 5.5% and shifts atoms by up to 0.15 Å."]}, "run_times": {"this_property": ["HSE06 single point with band energies (36 atoms, 12 k-points, bands at 8 k-points, spin-polarised): 4.2 min on 32 vCPUs (Intel Xeon)."]}}